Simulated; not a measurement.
{"formula": "Ca6Co2Sn7", "space_group": "C2/m", "property": "magnetic ground state among collinear orders", "method": {"name": "r²SCAN", "program": "dft", "known_error": "On metals of V to Ni other than oxides and halides in our tests, it told rightly whether a magnet has a net moment or is an antiferromagnet in 82 of 96, made strong magnets' net moments 14% too large on average, and gave moments to 13 of 22 that have no magnetic order. Its competing phases and elements may have used any of our builds. Put on one zero, their energies agreed within 0.13 meV per atom in nine of ten, but about one magnetic run in fifty ended in another state."}, "notes": ["The moments are spins alone, and a site's is that within a sphere whose radius is about 0.4 of its atom's shortest bond.", "The values with spin–orbit coupling rest on a further run, with no atom moved and the spins started along c. All the others leave it out.", "r²SCAN puts the magnetic metals Cr, Fe and Co too low in energy beside many of their compounds, so one that has been made can seem unstable, most of all where that element is among its competing phases.", "Plain r²SCAN's moments in the antiferromagnetic metals that we tested were about right where the measured ones are large, but 1 to 2 μB too high where those are about 2 μB or less. Plain r²SCAN also gives moments, small or large, to many metals that have no magnetic order."], "caution": "Some of these results are doubtful; see the notes after them.", "structure": {"cell": {"a": 14.271, "b": 4.554, "c": 12.321, "beta": 94.11}, "sites": [["Ca", "4i", 0.1968, 0, 0.7927], ["Ca", "4i", 0.363, 0, 0.497], ["Ca", "4i", 0.4596, 0, 0.7998], ["Co", "4i", 0.1684, 0, 0.1032], ["Sn", "2a", 0, 0, 0], ["Sn", "4i", 0.0103, 0, 0.6185], ["Sn", "4i", 0.1816, 0, 0.3206], ["Sn", "4i", 0.3381, 0, 0.0181]], "relaxed_in": "r²SCAN", "starting_structure": "a calculated one from the Open Quantum Materials Database"}, "values": {"magnetic_order": "antiferromagnetic", "kind_of_order_is_decided_in_this_method": true, "net_moment_μB_per_formula_unit": 0.0, "site_moments_μB": {"Co": [1.64, -1.64]}, "with_spin_orbit": {"sizes_of_spin_moments_μB": {"Co": 1.64}}, "without_it_on_the_same_k_points": {"sizes_of_spin_moments_μB": {"Co": 1.64}}, "list_of_orders": [{"order": "the ground state's order (spins opposed in all of the Co–Co pairs at 4.31 Å, none at 5.29 Å and all at 10.00 Å)", "energy_meV_per_magnetic_atom": -23}, {"order": "spins opposed in all of the Co–Co pairs at 4.31 Å, none at 5.29 Å and none at 10.00 Å", "energy_meV_per_magnetic_atom": -21}, {"order": "spins opposed in half of the Co–Co pairs at 4.31 Å, all at 5.29 Å and half at 10.00 Å", "energy_meV_per_magnetic_atom": -17.1}, {"order": "spins opposed in none of the Co–Co pairs at 4.31 Å, all at 5.29 Å and all at 10.00 Å", "energy_meV_per_magnetic_atom": -16.7}, {"order": "parallel spins", "energy_meV_per_magnetic_atom": 0}]}, "ground_state": {"method": "r²SCAN", "program": "dft", "energy_above_hull_meV_per_atom": 61}, "notes_on_the_results": {"notes": ["By their coarse meshes of k-points, the list's energies can be several meV off.", "Spins are opposed in all of the Co–Co pairs at 4.23 Å and in none at 4.55 Å. The spins form alternating (1 0 −2) layers, 2.9 Å apart.", "This is the lowest state found from 11 collinear starts. The list's distances and energies, per Co, are from rougher runs with fewer k-points, on the structure relaxed from parallel spins. With the two compared states relaxed and with the full k-points, this state lies 41 meV per Co below parallel spins. The list leaves out further states, from −12.1 up."]}}